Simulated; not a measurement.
{"formula": "Co3CrSe4", "space_group": "P-43m", "property": "relaxed structure and formation energy", "method": {"name": "r²SCAN", "program": "dft", "known_error": "On compounds other than oxides and halides in our tests, it missed measured formation enthalpies by 0.06 eV per atom and volumes by 1.6% on average. Its competing phases and elements may have used one too. Put on one zero, their energies agreed within 0.13 meV per atom in nine of ten, but about one magnetic run in fifty ended in another state."}, "notes": ["A learned potential took the relaxation's first steps, and DFT finished it. No distortion of lower symmetry was looked for, except any that an order of spins or orbitals brings, so the crystal may be unstable against one.", "The hull is built from a list of measured and predicted phases of these elements, in the same method. Most of those were relaxed by a learned potential and then loosely by DFT, which in a few left the potential's cell as it was.", "In our tests the cohesive energies of 22 transition metals missed by 0.4 eV per atom on average, and a compound carries its elements' errors in proportion.", "Our list of phases has no other structure of this formula, so none was compared.", "Its gap is called direct or indirect in the zone of the magnetic cell, which is twice as large as the crystal's primitive cell and folds its bands.", "r²SCAN's large moments can open a gap in a chalcogenide or pnictide of Fe, Co or Ni that is really a metal, as FeSe is, though a real gap may also be over twice as wide.", "r²SCAN can choose the wrong magnetic order, or give one to a crystal that really has none.", "r²SCAN puts the magnetic metals Cr, Fe and Co too low in energy beside many of their compounds, so this crystal's energy above the hull may be too high."], "structure": {"cell": {"a": 5.505}, "sites": [["Co", "3c", 0, 0.5, 0.5], ["Cr", "1b", 0.5, 0.5, 0.5], ["Se", "4e", 0.2465, 0.2465, 0.2465]], "relaxed_in": "r²SCAN", "before_relaxation": {"source": "a calculated one from the Alexandria database", "space_group": "P-43m", "cell": {"a": 5.349}, "sites": [["Co", "3c", 0, 0.5, 0.5], ["Cr", "1b", 0.5, 0.5, 0.5], ["Se", "4e", 0.2495, 0.2495, 0.2495]]}}, "values": {"formation_energy_eV_per_atom": -0.34, "energy_above_hull_meV_per_atom": 123, "cohesive_energy_eV_per_atom": 3.81, "band_gap_eV": 0.24, "gap_is_direct": false, "least_direct_gap_eV": 0.27, "density_g_per_cm3": 5.42, "volume_Å3_per_atom": 20.85, "magnetic_order": "antiferromagnetic", "kind_of_order_is_decided_in_this_method": true, "net_moment_μB_per_formula_unit": 0.0, "dimensions_of_bonding": 3, "is_polar": false, "nearest_neighbours_Å": {"Co–Se": 2.4, "Cr–Se": 2.42}, "neighbours": {"Co": "4 Se at 2.40 Å and 2 Cr at 2.75 Å [CoSe₄ tetrahedron]", "Cr": "4 Se at 2.42 Å and 6 Co at 2.75 Å [CrSe₄ tetrahedron]", "Se": "3 Co at 2.40 Å and 1 Cr at 2.42 Å"}, "shortest_distances_of_other_pairs_Å": {"Co–Co": 3.89}, "lowest_mixture_of_other_formulas": [{"formula": "CoSe", "space_group": "F-43m", "share_of_atoms": 0.5, "formation_energy_eV_per_atom": -0.304, "structure_is_by_analogy": true}, {"formula": "CoCr2Se4", "space_group": "Fd-3m", "share_of_atoms": 0.438, "formation_energy_eV_per_atom": -0.711, "structure_is_from": "our own calculations"}, {"formula": "Co", "share_of_atoms": 0.062}], "energy_above_that_mixture_meV_per_atom": 123}, "notes_on_the_results": {"notes": ["Through its 4 Se, Co shares edges with 2 Cr, and corners with 8 Co (Co–Se–Co 109°). Through its 4 Se, Cr shares edges with 6 Co.", "The formation energy is relative to ferromagnetic fcc Co (lower in r²SCAN than its usual form), antiferromagnetic bcc Cr and trigonal Se.", "In its magnetic order, a distortion strains the crystal by up to 2.1% and shifts atoms by up to 0.05 Å, which is averaged out in the structure that is given. Before that averaging, 1/3 of Co has 4 Se (2 at 2.37, 1 at 2.38 and 1 at 2.40 Å) and 2/3 has 4 Se at 2.37 to 2.42 Å."]}, "run_times": {"relaxation_and_ground_state": ["The learned potential PET-OMat, first guess at the structure, which DFT may not use (8 atoms): 10 s on 4 vCPUs (AMD EPYC).", "r²SCAN single point (8 atoms, 54 k-points, spin-polarised): 38 s on 4 vCPUs (AMD EPYC).", "r²SCAN relaxation, 2 runs (8 atoms, 256 k-points): 20 s (6 steps) and 40 s (spin-polarised, 5 steps) on 4 vCPUs (AMD EPYC).", "r²SCAN relaxation, 3 runs (16 atoms, spin-polarised): from 25 s (54 k-points, 5 steps) to 3.3 min (120 k-points, 8 steps) on 16 vCPUs (AMD EPYC), summing to 5.5 min.", "r²SCAN single point, 6 runs (8 atoms): from 9 s (256 k-points, light settings) to 28 s (9×9×9 k-mesh, spin-polarised) on 4 vCPUs (AMD EPYC), summing to 1.8 min.", "r²SCAN single point, 8 runs (16 atoms, spin-polarised): from 15 s to 58 s (both of those: 128 k-points, light settings) on 16 vCPUs (AMD EPYC), summing to 4.7 min.", "r²SCAN single point with band energies, 2 runs (16 atoms, 120 k-points, spin-polarised): 44 s (bands at 26 k-points) and 86 s (bands at 145 k-points) on 16 vCPUs (AMD EPYC).", "Together these used 3.5 vCPU-hours."]}}